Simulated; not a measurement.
{"formula": "Be2PN3", "space_group": "Cmc2_1", "property": "point defect", "of": {"defect": "Mg on Be's site"}, "method": {"name": "HSE06 supercell at one k-point, with the atoms held where r²SCAN left them after a search in PBEsol, and corrected for its size", "program": "VASP 6.6.1, with our DFT code for the band gap and the permittivities, and pydefect 0.10.1 for the correction", "known_error": "This sort of defect wasn't checked systematically, but donors' levels deeper than 0.1 eV were 0.3 eV from measured ones on average, and anion vacancies' 0.5 eV; it binds localised holes less deeply than our study in r²SCAN, by up to 2 eV in the widest gaps."}, "notes": ["Charges from +2 to −2 were calculated, in a supercell of 96 atoms whose images lie 9.7 Å apart. There, at one mean-value k-point, away from Γ, VASP relaxed 14 defect structures with PBEsol, and then, with r²SCAN, the best at each charge that the defect held. A relaxation stops, often at its first step in the second functional, once it is predicted to gain under 4 meV more in the first or 8 meV in the second, and that gain is counted. One that runs out of steps may have up to 50 meV left. The size correction (after Kumagai and Oba) uses a static permittivity of 8.3 to 9.4 by axis.", "An electron that might trap itself beside it wasn't sought.", "The remaining notes are on the crystal's structure and ground state.", "The gap in r²SCAN is typically 20 to 30% too narrow, by our tests."], "caution": "Some of these results are doubtful; see the notes after them.", "structure": {"cell": {"a": 8.428, "b": 4.873, "c": 4.564}, "sites": [["Be", "8b", 0.1714, 0.1613, 0], ["P", "4a", 0, 0.3236, 0.484], ["N", "4a", 0, 0.3509, 0.8554], ["N", "8b", 0.16, 0.1733, 0.3794]], "relaxed_in": "r²SCAN", "starting_structure": "a calculated one, made by putting other elements into a structure from the Materials Project or the Crystallography Open Database and relaxing it with the learned potential PET-OMat"}, "values": {"stable_charges": null, "transition_levels": null}, "ground_state": {"method": "r²SCAN", "program": "our DFT code", "energy_above_hull_meV_per_atom": 0, "magnetic_order": "none"}, "notes_on_the_results": {"notes": ["VASP then ran HSE06 on four of the defect's structures and on the perfect cell, with the atoms held. Those are the states that were stable in r²SCAN or might become so, and the hybrid hasn't tested any other charge. The valence-band top is the perfect cell's highest level, moved by r²SCAN's step from its k-point to the true top, and the gap of 6.3 eV is HSE06's by our DFT code.", "Its levels in HSE06 aren't settled, since the study in r²SCAN, with self-interaction taken out, traps a hole on it, and the hybrid binds it less than that study does, and by under 0.6 eV if at all, on a structure from that study.", "Counting from the valence-band top, the study from r²SCAN's energies, in the same gap, has (+1/0) at 0.34 eV; (0/−2) at 6.00 eV. That study's energy at a charge of +1 isn't plain r²SCAN's, whose self-interaction tends to spread a carrier. The trapped hole's energy is taken from its orbital, as calculated in the same structure without that carrier. Not all of that study's levels are settled.", "These further numbers aren't settled. By HSE06's own states, at +1, 0, −1 and −2, (+1/0) lies 0.04 eV inside the valence band, and (0/−2) lies 0.40 eV below the conduction-band bottom. The energy of so spread a hole depends on the cell. At its one k-point, the perfect crystal's highest filled level lies 0.22 eV below the valence-band top, and the hole gains up to 0.17 eV by exchange with itself."]}, "run_times": {"this_property": ["Our DFT code, r²SCAN single point (12 atoms, 90 k-points): 3 s on 4 vCPUs (AMD EPYC 9R45).", "Our DFT code, HSE06 single point with band energies (12 atoms, 64 k-points, bands at 4 k-points): 15 s on 16 vCPUs (AMD EPYC).", "Our DFT code, r²SCAN single point with band energies (12 atoms, 216 k-points, bands at 4 k-points): 4 s on 4 vCPUs (AMD EPYC 9R45).", "Our DFT code, r²SCAN DFPT Γ-point phonons, permittivity and Born charges with their ground state (12 atoms, 90 k-points, further k-points of its own for the field's response): 14 s on 16 vCPUs (AMD EPYC).", "pydefect, finite-size charge corrections, 22 runs: 2 to 3 s each on 4 vCPUs, summing to 46 s.", "Its runs, timed or not, include those on the perfect crystal, and the semilocal search for the defect's structures."]}}